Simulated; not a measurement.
{"formula": "BaYTe2", "space_group": "R-3m", "property": "Bader charges", "method": {"name": "r²SCAN+rVV10, with Bader's analysis of the density", "program": "our DFT code", "known_error": "In our tests on over 100 crystals, our DFT code's and VASP's mean charges of an element differed by 0.01 e in the median, and by about 0.3 e at most, in perchlorates, where our DFT code's match a calculation with all the electrons."}, "notes": ["A Bader charge is not an oxidation state: in a salt it's usually smaller, and in an alloy it also counts how the atoms share the space.", "Our own script averages the atoms' charges, and gives any maximum of the density on a bond between two like atoms of a non-metal or metalloid to those atoms.", "Electrons between the atoms, as in an electride, count as an atom's unless the density has a maximum there.", "The values leave out spin–orbit coupling."], "values": {"mean_charges_e": {"Ba": 1.26, "Y": 1.74, "Te": -1.5}, "mean_basin_volumes_Å3": {"Ba": 29.1, "Y": 17.6, "Te": 46.1}}, "structure": {"cell": {"a": 4.543, "c": 23.321}, "sites": [["Ba", "3a", 0, 0, 0], ["Y", "3b", 0, 0, 0.5], ["Te", "6c", 0, 0, 0.2389]], "relaxed_in": "r²SCAN+rVV10", "starting_structure": "a calculated one from the Alexandria database"}, "ground_state": {"method": "r²SCAN+rVV10", "program": "our DFT code", "energy_above_hull_meV_per_atom": 24, "magnetic_order": "none"}, "run_times": {"this_property": ["Our DFT code, r²SCAN+rVV10 single point with Bader charges (4 atoms, 1,728 k-points): 25 s on 4 vCPUs (AMD EPYC)."]}}